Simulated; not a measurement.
{"formula": "Rb2Li2SiO4", "space_group": "P-1", "property": "electric field gradients and quadrupole couplings", "method": {"name": "r²SCAN", "program": "dft", "known_error": "In our tests on 74 crystals, 83 quadrupole couplings of various elements lay typically 10% from the measured ones, and within 25% four times in five, though small ones can be far off."}, "notes": ["The gradients are for atoms at rest. Vzz is the tensor's principal value of largest size. A coupling is the size of eQVzz/h, for the isotope's tabulated quadrupole moment Q (Stone, IAEA, INDC(NDS)-0833, 2021). A site's number counts its element's sites in the structure's order.", "The remaining notes are on the crystal's structure and ground state.", "The gap in r²SCAN is typically 20 to 30% too narrow, by our tests."], "caution": "Some of these results are doubtful; see the notes after them.", "values": {"sites": {"Rb1": {"Vzz_1e21_V_per_m2": -2.78, "asymmetry": 0.94, "isotope": "87Rb", "quadrupole_coupling_size_MHz": 8.97, "highest_NQR_line_MHz": 5.1}, "Rb2": {"Vzz_1e21_V_per_m2": -4.27, "asymmetry": 0.47, "isotope": "87Rb", "quadrupole_coupling_size_MHz": 13.8, "highest_NQR_line_MHz": 7.14}, "Li1": {"Vzz_1e21_V_per_m2": 0.171, "asymmetry": 0.32, "Vzz_axis": "at 82° to its shortest bond (to O)", "isotope": "7Li", "quadrupole_coupling_size_MHz": 0.166, "highest_NQR_line_MHz": 0.084}, "Li2": {"Vzz_1e21_V_per_m2": 0.27, "asymmetry": 0.65, "Vzz_axis": "at 81° to its shortest bond (to O)", "isotope": "7Li", "quadrupole_coupling_size_MHz": 0.26, "highest_NQR_line_MHz": 0.139}, "Si": {"Vzz_1e21_V_per_m2": -1.91, "asymmetry": 0.83}, "O1": {"Vzz_1e21_V_per_m2": 4.37, "asymmetry": 0.37, "isotope": "17O", "quadrupole_coupling_size_MHz": 2.7, "highest_NQR_line_MHz": 0.79}, "O2": {"Vzz_1e21_V_per_m2": 4.01, "asymmetry": 0.35, "isotope": "17O", "quadrupole_coupling_size_MHz": 2.48, "highest_NQR_line_MHz": 0.728}, "O3": {"Vzz_1e21_V_per_m2": 4.52, "asymmetry": 0.1, "isotope": "17O", "quadrupole_coupling_size_MHz": 2.8, "highest_NQR_line_MHz": 0.837}, "O4": {"Vzz_1e21_V_per_m2": 4.46, "asymmetry": 0.5, "isotope": "17O", "quadrupole_coupling_size_MHz": 2.76, "highest_NQR_line_MHz": 0.793}}}, "structure": {"cell": {"a": 5.458, "b": 5.634, "c": 8.672, "alpha": 83.65, "beta": 74.92, "gamma": 85.94}, "sites": [["Rb", "2i", 0.025, 0.1521, 0.2651], ["Rb", "2i", 0.2911, 0.7256, 0.0205], ["Li", "2i", 0.1971, 0.593, 0.4197], ["Li", "2i", 0.4287, 0.1857, 0.4387], ["Si", "2i", 0.3535, 0.3137, 0.72], ["O", "2i", 0.1398, 0.3581, 0.6128], ["O", "2i", 0.2298, 0.2057, 0.9023], ["O", "2i", 0.4196, 0.8663, 0.3807], ["O", "2i", 0.4994, 0.5598, 0.7191]], "relaxed_in": "r²SCAN", "starting_structure": "a calculated one from the Materials Project"}, "ground_state": {"method": "r²SCAN", "program": "dft", "energy_above_hull_meV_per_atom": 0, "magnetic_order": "none"}, "notes_on_the_results": {"notes": ["Where the asymmetry is near 1, Vzz's sign and axis say little."]}, "run_times": {"this_property": ["r²SCAN single point with electric field gradients (18 atoms, 168 k-points): 11 s on 16 vCPUs (AMD EPYC)."]}}